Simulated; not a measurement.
{"formula": "Y5Pd2Te", "space_group": "I4/mcm", "property": "electric field gradients and quadrupole couplings", "method": {"name": "r²SCAN", "program": "our DFT code", "known_error": "In our tests on 74 crystals, 83 quadrupole couplings of various elements lay typically 10% from the measured ones, and within 25% four times in five, though small ones can be far off."}, "notes": ["The gradients are for atoms at rest. Vzz is the tensor's principal value of largest size. A coupling is the size of eQVzz/h, for the isotope's tabulated quadrupole moment Q (Stone, IAEA, INDC(NDS)-0833, 2021). A site's number counts its element's sites in the structure's order.", "Spin–orbit coupling is left out, which can move the gradients at and beside Te. In our tests it moved some heavy elements' by next to nothing, and Bi's in Bi₂Se₃ by over half.", "The gradient at Pd is what is left of large parts that cancel. In our repeats of gradients over 0.3 × 10²¹ V/m² that passed our other checks, our DFT code's and VASP's sizes differed by over a quarter at 3 of 36 sites of Pd and 12 of 55 of Pt."], "caution": "Some of these results are doubtful; see the notes after them.", "values": {"sites": {"Y1": {"Vzz_1e21_V_per_m2": 11.3, "asymmetry": 0.0}, "Y2": {"Vzz_1e21_V_per_m2": 4.01, "asymmetry": 0.93}, "Pd": {"Vzz_1e21_V_per_m2": -2.28, "asymmetry": 0.4, "Vzz_axis": "at right angles to c (towards a neighbouring Pd)", "isotope": "105Pd", "quadrupole_coupling_size_MHz": 36.3, "highest_NQR_line_MHz": 10.6}, "Te": {"Vzz_1e21_V_per_m2": 2.51, "asymmetry": 0.0}}}, "structure": {"cell": {"a": 7.874, "c": 13.346}, "sites": [["Y", "4c", 0, 0, 0], ["Y", "16l", 0.1543, 0.6543, 0.1402], ["Pd", "8h", 0.3621, 0.8621, 0], ["Te", "4a", 0, 0, 0.25]], "relaxed_in": "r²SCAN", "starting_structure": "a calculated one from the Alexandria database"}, "ground_state": {"method": "r²SCAN", "program": "our DFT code", "energy_above_hull_meV_per_atom": 32, "magnetic_order": "none"}, "notes_on_the_results": {"notes": ["By Löwdin's projections, Pd's d orbitals hold 9.27 electrons, and dxy + dx²−y² − (dxz + dyz)/2 − dz² is −0.01, with z along the axis of Vzz. These counts move charge from anions to cations, so they compare only between sites with like neighbours, and to about 0.03 electron. A positive imbalance makes Vzz more positive, but uneven p orbitals, which aren't counted, often outweigh it.", "At Y1, Y2 and Te, a coarser mesh of k-points may change the gradient by up to a quarter, or by 0.04 × 10²¹ V/m² where it is small.", "Where the asymmetry is near 1, Vzz's sign and axis say little."]}, "run_times": {"this_property": ["Our DFT code, r²SCAN single point with electric field gradients, 2 runs (16 atoms): 11 s (245 k-points) and 17 s (8×8×8 k-mesh) on 16 vCPUs (AMD EPYC).", "Our DFT code, r²SCAN single point (16 atoms, 245 k-points): 13 s on 16 vCPUs (AMD EPYC).", "Together these used 11 vCPU-minutes."]}}